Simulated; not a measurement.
{"formula": "Nb2RuTe4", "space_group": "C2/m", "property": "optical response and colour of a metal", "method": {"name": "r²SCAN", "program": "dft", "known_error": "In our tests on 21 metals, its reflectance near 633 nm missed the measured one by 4 percentage points in the median, but by 19 to 28 in copper, TiN and AuAl₂, and in an earlier test by 38 in VN."}, "notes": ["The spectrum is that of independent particles, without local fields or spin–orbit coupling. The free electrons' damping isn't calculated, but taken as 0.1 eV. The transitions between bands are smeared by 0.1 eV, and their lifetimes, which would smooth peaks and dips, are left out.", "A reflectance is a flat surface's at normal incidence, and the colour is that of its mirror reflection in daylight. They and ε are means over polarisations. The film is free-standing and has that mean ε, and the sunlight is AM1.5G. The sphere is far smaller than the wavelength, and a value for a range is a mean over photon energy.", "The lowest plasmon is taken as the first energy at which ε₁ rises through zero with an ε₂ under 2, or under 5 if that zero is sharp. The strongest peak of energy loss can lie far higher. Over 8 eV ε₁ often grazes zero, so the plasmon can be many eV wide, and another zero could have counted. Its energy hasn't been tested against measurement."], "structure": {"cell": {"a": 14.182, "b": 3.781, "c": 6.734, "beta": 116.23}, "sites": [["Ru", "2a", 0, 0, 0], ["Nb", "4i", 0.2575, 0, 0.3257], ["Te", "4i", 0.0951, 0, 0.439], ["Te", "4i", 0.3665, 0, 0.0249]], "relaxed_in": "r²SCAN", "starting_structure": "a calculated one from the Alexandria database"}, "values": {"unscreened_plasma_energy_of_free_electrons_eV": 2.16, "least_unscreened_plasma_energy_over_polarisations_eV": 2.01, "polarisation_of_plasmon_and_onset": "in the direction in which the crystal conducts best", "lowest_plasmon_eV": 19.38, "interband_onset_eV": null, "reflectance_percent": {"450 nm": 43, "550 nm": 45, "633 nm": 42, "650 nm": 42}, "permittivity_at_633_nm": {"ε1": 10, "ε2": 14}, "interband_ε2": {"0.5 eV": 37, "0.75 eV": 29, "1 eV": 20, "1.25 eV": 16, "1.5 eV": 15, "2 eV": 14, "3 eV": 14, "5 eV": 11}, "colour_CIELAB": {"L*": 72, "a*": -2, "b*": 1, "C*": 2}, "sunlight_absorbed_by_an_opaque_piece_percent": 54, "daylight_through_a_10_nm_film_percent": 28, "width_of_hyperbolic_range_eV": 0.0, "absorption_of_a_small_sphere_in_water_um2_per_um3": {"400 to 700 nm": 11, "700 to 1350 nm": 5.4}, "mean_interband_ε2_from_800_to_2500_nm": 23}, "ground_state": {"method": "r²SCAN", "program": "dft", "energy_above_hull_meV_per_atom": 95, "magnetic_order": "none"}, "notes_on_the_results": {"notes": ["The free electrons' plasma energy is 2.16 eV (2.2 along b, 2.2 at 7° from a and 2.0 nearly perpendicular to the ab plane). The plasmon is given for light polarised in the direction in which the crystal conducts best. That polarisation's ε₁ first rises through zero at 0.30 eV, but with an ε₂ of 41 that is too damped to count as a plasmon. The lowest zero that is sharp, or has little loss, is the plasmon at 19.38 eV.", "Up to 8 eV, the mean ε₂ of the transitions between bands has a local peak of 37 at 0.5 eV. For light polarised in the direction in which the crystal conducts best, the ε₂ of the transitions between bands is already over 1 at 0.3 eV, the lowest energy that is looked at, so no onset is given. A clear window, in which it stays under 1 just above the plasmon, is looked for only where the plasmon lies under 5 eV.", "The absorption of a small sphere of it in water has no strong, clear peak between 0.5 and 5 eV, but rises to 43 μm² per μm³ by 5 eV. The sphere's plasmon needs ε₁ near −3.5 and a small ε₂.", "From 4.57 eV to 5.70 eV, ε₁ is negative for one polarisation and positive for another, and that is the widest of several such stretches. But to count as hyperbolic it has to be larger in size than ε₂ in both, and no such range is 0.05 eV wide. Within that stretch it comes nearest at 5.15 eV, where ε is −1.1 + 10i along b and 1.2 + 11i at 17° from c."]}, "run_times": {"this_property": ["r²SCAN single point with independent-particle optics (7 atoms, 384 k-points, 115 bands, k·p interpolation between the k-points): 2.0 min on 4 vCPUs (Intel Xeon)."]}}